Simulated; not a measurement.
{"property": "capture of carriers at a defect's level", "host": "germanium", "formula": "Ge", "space_group": "Fd-3m", "defect": "N on a site of Ge next to an interstitial O", "symbol": "N_Ge–O_i", "level": "(0/-1)", "series": ["Capture at the levels of N_Ge–O_i in germanium", "Capture at the (0/-1) level of N_Ge in germanium, alone and with a neighbouring defect", "Capture at the (0/-1) level of O_i in germanium, alone and with a neighbouring defect"], "method": "Every value is calculated by DFT, and not measured, in our plane-wave PAW DFT code. Each is under its method's name: the screened hybrid HSE06; DD-r²SCAN, which is r²SCAN with a share of 1/ε∞ = 0.065 of unscreened exact exchange; the middle-range hybrid HISS; or plain r²SCAN, whose gap is too narrow. The cell has 216 sites, on the measured lattice (at 298 K, doi:10.1107/S0021889875010965), with a shifted 2×2×2 k-mesh and smooth cutoffs centred on 510 eV (HSE06 and HISS) and 540 eV (DD-r²SCAN and r²SCAN). The defect's runs and the band edges take large frozen cores for Ge. Each charge's start came from a search of many sites, shapes and spins in r²SCAN and HSE06, on an earlier build. HSE06 relaxed those starts. To find two states that a downhill path joins, one charge's structure is then given the other charge and relaxed. Each method relaxed both states at those spins, and followed each along the line through the minima, with closed shells kept unpolarised. Lower electronic states were searched for at both minima's structures, and not at the other points. The points take a looser SCF tolerance than the default, which moved a test's energy by under 0.2 meV. Where the carrier leaves its orbital on the defect, the difference of the two curves is extended as a straight line. Levels have Kumagai and Oba's correction (Phys. Rev. B 89, 195205), and count from that method's own band edges. Cross-sections follow Alkauskas, Yan and Van de Walle (Phys. Rev. B 90, 075202), on each method's anharmonic curves. All take HSE06's electron–phonon coupling with the bands within 26 meV of the edge, uncorrected for the cell's charge, and a point charge's Sommerfeld factor at HSE06's harmonic mean mass. That analysis is by our own code. There is no spin–orbit coupling, dispersion term, vibrational entropy or narrowing of the gap by vibrations.", "lab_check": {"result": "This kind missed most of the marks that were set before it was compared with measurements. Only its levels passed. The figures are HSE06's, mostly for Si, Ge and GaN, and no gate oxide or silicon nitride was checked.", "levels": "Passed in HSE06 and DD-r²SCAN, and missed in the other two. 55 of 57 were found, and missed by 0.13 eV on average (10% of the gap), and by up to 0.67. DD-r²SCAN's missed by 0.13, HISS's by 0.18 and r²SCAN's by 0.28. Differences within a host missed by 0.14 eV, which is 90% of their mean size, though those over 0.2 eV had the right sign in 93% of pairs. The only three in oxides (Ga₂O₃ and ZnO) were all about 0.4 eV too shallow (34 to 71% of their depth). HSE06's gaps of GaN and AlN are 8% too narrow, and the other hybrids' 5 to 16% too wide. Oxides' gaps may be further off.", "relaxation_energies": "Missed. 20 were too large by 0.17 eV on average (53% of the measured mean), as an offset and not a factor, and the other hybrids' were larger still. In GaN about 0.07 eV of that comes from how the measured ones are defined. Changes within a host were good to 28%, and those over 0.1 eV had the right sign in 96% of pairs. Ten phonon energies were 37% too low, largely as they leave out the ions beyond the cell.", "light": "Missed. All 16 energies were too low, by 0.45 eV on average (17%; DD-r²SCAN's missed by 12% and HISS's by 11%) and by up to 1.3 in ZnO, though changes over 0.2 eV within a host all had the right sign. Ten widths in GaN were within 11% on average, but their order was unreliable.", "cross_sections": "Missed badly. 30 of 44 got a value. The 16 that release under three times their relaxation energy were off by a median factor of 10, and by up to 10⁵. The other 14 were off by a median factor of about 6,000, and by up to 10¹⁰ or more, nearly all too low, as were all 7 at attractive centres.", "barriers": "Missed. The cross-sections' own had a value for only 11, which missed by 0.02 eV on average, or as much as their size. Of the 16 classical barriers on the curves, 8 were under 0.1 eV, and the rest were 0.12 to 2.3 eV. So a high barrier or a small cross-section here doesn't show that the real capture is slow."}, "known_error": "A random sample, of 69 levels of 25 defects, was repeated in HSE06 in a cell about twice as large, at one k-point. In gaps over 2 eV the levels moved by 0.3% of the gap on average, the relaxation energies by 1.5% of their mean and the barriers by 5% of theirs. In narrower gaps those were 1.3%, 7% and 27%, the last mostly in a few cases. Cross-sections typically moved under twofold, but at worst by over 10⁵ (in Ge). By the later, fuller set of those repeats, about one in nine distances between the minima, and one in seven Huang–Rhys factors, moved by 10% or more. Searching 26 crossings in all coordinates changed their barriers by about 20% of their mean, and lowered 5 by over 0.1 eV. In a small cell, VASP's HSE06 repeated 172 sums of the two relaxation energies to 0.3% of their mean in the wider gaps, and to 0.5% in the narrower. In one more it ended in another electronic state, and was 55% higher. A barrier that rests on an extended curve is rough. Searching 61 defects again, with three times the random moves, found a lower state at 7 of their 183 stable charges (4%).", "definitions": "Q is the mass-weighted distance along the straight line from the higher charge's minimum (x = 0) to the lower's (x = 1). A charge's relaxation energy is its energy at the other's structure above its own minimum. Its phonon energy is from the cell's curvature along Q about that minimum, and its Huang–Rhys factor counts the phonons in its relaxation. A barrier on the curves is the least classical energy at which the two states meet, with the carrier at its band's edge. Tunnelling or a crossing off the line can make a real activation energy far lower, and a repulsive centre's field adds to it. Marcus's is (released − λ)²/4λ, for the mean relaxation energy λ, where the two are within twofold. A capture is inverted if it releases more than the final charge's relaxation energy. Light's energies are vertical ones, between the level and that band's edge. They're given where they lie in the gap and both charges keep the carrier on the defect, and don't show that it glows. A width is at half height, for a Gaussian. It takes one vibration along the line for all those in the cell, and so is narrower than they would give wherever soft and stiff ones both take part. A cross-section is for direct capture by many phonons alone, into one final structure, and is the coefficient over √(3kT/m), with the density-of-states mass. It leaves out capture through excited or hydrogen-like states, other vibrations, Auger capture and light, so a real one can be far larger. The carrier is taken to be in its band, though many oxides trap holes by themselves. A host's atom between the sites, with an empty site beside it, has sometimes just swung aside by about 1 Å, with its bonds whole. A small v is a vacancy.", "band_gap_eV": {"HSE06": 0.79, "DD-r²SCAN": 0.7, "HISS": 1.06, "r²SCAN": 0.45}, "level_above_valence_band_eV": {"HSE06": 0.35, "DD-r²SCAN": 0.33, "HISS": 0.58, "r²SCAN": 0.19}, "distance_between_the_minima_u½Å": {"HSE06": 3.86, "DD-r²SCAN": 3.7, "HISS": 3.81, "r²SCAN": 3.6}, "longest_move_of_an_atom_Å": {"HSE06": 0.35, "DD-r²SCAN": 0.34, "HISS": 0.32, "r²SCAN": 0.37}, "states": [{"charge": 0, "net_spin_μB": 1, "structure_in_HSE06": "One O lies between the sites, with 2 Ge at 1.75 to 1.79 Å. One N lies 0.63 Å from a 4-fold site of Ge, with 3 Ge at 1.91 to 1.96 Å. Those two atoms are 2.71 Å apart. Of the host's other atoms, these have drawn apart: Ge–Ge from 2.45 to 3.32 Å.", "relaxation_is_a_rough_one_from_an_extended_curve_in": "HSE06, DD-r²SCAN and r²SCAN", "relaxation_energy_eV": {"HSE06": 0.36, "DD-r²SCAN": 0.33, "HISS": 0.39, "r²SCAN": 0.27}, "phonon_energy_meV": {"HSE06": 15, "DD-r²SCAN": 15, "HISS": 15, "r²SCAN": 15}, "Huang_Rhys_factor": {"HSE06": 24.0, "DD-r²SCAN": 22.0, "HISS": 26.0, "r²SCAN": 19.0}}, {"charge": -1, "net_spin_μB": 0, "structure_in_HSE06": "One O lies between the sites, with 2 Ge at 1.75 to 1.79 Å. One N lies 0.96 Å from a 4-fold site of Ge, with 3 Ge at 1.89 to 1.94 Å. Those two atoms are 2.75 Å apart. Of the host's other atoms, these have drawn apart: Ge–Ge from 2.45 to 3.32 Å.", "relaxation_energy_eV": {"HSE06": 0.31, "DD-r²SCAN": 0.28, "HISS": 0.36, "r²SCAN": 0.23}, "phonon_energy_meV": {"HSE06": 14, "DD-r²SCAN": 14, "HISS": 15, "r²SCAN": 14}, "Huang_Rhys_factor": {"HSE06": 22.0, "DD-r²SCAN": 19.0, "HISS": 23.0, "r²SCAN": 16.0}}], "electron_capture": {"reaction": "N_Ge–O_i(0) + e⁻ → N_Ge–O_i(-1)", "centre": "neutral", "energy_released_eV": {"HSE06": 0.44, "DD-r²SCAN": 0.38, "HISS": 0.49, "r²SCAN": 0.26}, "barrier_rests_on_an_extended_curve_in": "HSE06 and HISS", "barrier_on_the_curves_eV": {"HSE06": 0.02, "DD-r²SCAN": 0.02, "HISS": 0.02, "r²SCAN": 0.0}, "Marcus's_barrier_eV": {"HSE06": 0.01, "DD-r²SCAN": 0.0, "HISS": 0.01, "r²SCAN": 0.0}, "emitted_light_eV": {"HSE06": 0.13, "DD-r²SCAN": 0.1, "HISS": 0.13}, "absorbed_light_that_frees_the_carrier_eV": {"HISS": 0.88}, "no_cross_section": "No usable electron–phonon coupling was obtained."}, "hole_capture": {"reaction": "N_Ge–O_i(-1) + h⁺ → N_Ge–O_i(0)", "centre": "attractive", "energy_released_eV": {"HSE06": 0.35, "DD-r²SCAN": 0.33, "HISS": 0.58, "r²SCAN": 0.19}, "barrier_rests_on_an_extended_curve_in": "HSE06, DD-r²SCAN, HISS and r²SCAN", "barrier_on_the_curves_eV": {"HSE06": 0.0, "DD-r²SCAN": 0.0, "HISS": 0.02, "r²SCAN": 0.01}, "Marcus's_barrier_eV": {"HSE06": 0.0, "DD-r²SCAN": 0.0, "HISS": 0.03, "r²SCAN": 0.0}, "emitted_light_eV": {"HISS": 0.18}, "absorbed_light_that_frees_the_carrier_eV": {"HSE06": 0.66, "DD-r²SCAN": 0.61, "HISS": 0.93, "r²SCAN": 0.42}, "no_cross_section": "No usable electron–phonon coupling was obtained."}, "agreement_between_methods": {"the_level_lies": {"in the gap's lower half": "HSE06, DD-r²SCAN and r²SCAN", "in the gap's upper half": "HISS"}, "the_lower_barrier_on_the_curves_is": {"neither, within 0.05 eV or both too high": "HSE06, DD-r²SCAN, HISS and r²SCAN"}, "the_electron's_capture_is": {"inverted": "HSE06, DD-r²SCAN, HISS and r²SCAN"}, "the_hole's_capture_is": {"not inverted": "HSE06, DD-r²SCAN and r²SCAN", "inverted": "HISS"}, "range_of_λ_among_the_hybrids_as_percent_of_its_mean": 21}, "atoms_in_HSE06": {"orbital_that_takes_the_carrier": "By Löwdin's projections at x = 0.5 and one k-point, which can make like atoms differ, it has 42% on Ge5 (mostly p) and 7% on N1 (mostly p), and 17% on the half of the atoms that is furthest from the defect.", "bonds_and_near_distances_that_change_most_Å_from_0_to_-1": ["Ge4–N1 1.965 → 1.937", "Ge5–Ge11 2.445 → 2.472", "Ge5–Ge9 2.450 → 2.475", "Ge8–Ge1 2.460 → 2.436", "Ge1–N1 1.908 → 1.886", "Ge5–Ge10 2.450 → 2.469"], "columns": "atom | place at x = 0, in Å from the defect's middle | move to x = 1, in Å | moments at x = 0 and 1, in μB", "nearest_atoms": ["N1 | 0.79 1.09 0.17 | -0.21 0.20 0.20 | 0.09 0.00", "O1 | -0.79 -1.09 -0.17 | -0.11 0.11 0.03 | 0.01 0.00", "Ge1 | -0.10 -0.25 1.20 | -0.05 0.04 0.05 | 0.01 0.00", "Ge2 | -2.01 -2.36 -0.50 | 0.01 0.01 -0.01 | 0.00 0.00", "Ge3 | 2.16 2.04 1.11 | -0.03 0.02 0.03 | 0.01 0.00", "Ge4 | -0.27 1.90 -1.27 | -0.02 0.01 0.03 | 0.01 0.00", "Ge5 | 2.33 -0.80 -1.63 | -0.15 0.18 0.15 | 0.42 0.00", "Ge6 | -3.41 -0.82 -1.73 | 0.00 -0.01 -0.01 | 0.00 0.00", "Ge7 | -0.47 -3.75 -1.75 | 0.05 0.04 -0.01 | 0.00 0.00", "Ge8 | -1.86 0.71 2.63 | -0.03 0.01 0.05 | 0.00 0.00", "Ge9 | 0.96 -2.25 -3.05 | 0.10 0.05 0.04 | 0.05 0.00", "Ge10 | 3.78 0.57 -3.05 | -0.02 -0.10 0.03 | 0.06 0.00", "Ge11 | 3.79 -2.21 -0.26 | -0.04 0.04 -0.10 | 0.05 0.00"]}, "curves_in_HSE06": {"columns": "x | Q in u½Å | the cell's energy in eV above its own minimum, of N_Ge–O_i(0) | of N_Ge–O_i(-1). Brackets mark a point that the curve leaves out, as one charge's electrons are changing their state there or before it, and a dash one that wasn't obtained.", "points": ["-2.62 | -10.13 | 2.636 | –", "-1.95 | -7.55 | 1.422 | (1.905)", "-1.24 | -4.78 | 0.583 | (1.090)", "-0.60 | -2.33 | 0.143 | (0.656)", "0.00 | 0.00 | 0.000 | 0.309", "0.25 | 0.97 | 0.024 | 0.184", "0.50 | 1.93 | 0.095 | 0.086", "0.75 | 2.90 | 0.208 | 0.022", "1.00 | 3.86 | (0.350) | 0.000", "1.63 | 6.31 | (0.588) | 0.158", "2.22 | 8.58 | – | 0.620", "2.80 | 10.81 | – | 1.415", "3.39 | 13.10 | – | 2.600"]}, "host_crystal": {"primitive_cell_Å": ["0.0000 2.8289 -2.8289", "-2.8285 -2.8288 0.0000", "0.0000 2.8289 2.8289"], "supercell_matrix": [[3, 6, 3], [3, 0, 3], [3, 0, -3]], "nearest_image_Å": 17, "means_over_directions_in_HSE06": {"optical_permittivity": 15.36, "static_permittivity": 15.4}, "masses_of_one_band_and_valley_in_HSE06": {"electron": {"density_of_states": 0.21, "harmonic_mean": 0.12}, "hole": {"density_of_states": 0.39, "harmonic_mean": 0.077}}}, "run_times": ["HSE06 relaxation and search for lower electronic states in our DFT code, 3 runs (217 atoms): 54 to 96 s each on one H100.", "HSE06 in our DFT code: both charges' relaxations, the points of both curves, and the searches for lower electronic states (217 atoms): 642 s on one H100.", "HSE06 relaxation of the perfect supercell, and band edges in the primitive cell, in our DFT code (216 atoms): 19 s on one H200.", "HSE06 electron–phonon couplings with the band edges in our DFT code (217 atoms): 203 s on one H100.", "DD-r²SCAN in our DFT code: both charges' relaxations, the points of both curves, and the searches for lower electronic states (217 atoms): 826 s on one H100.", "DD-r²SCAN relaxation of the perfect supercell, and band edges in the primitive cell, in our DFT code (216 atoms): 22 s on one H200.", "HISS in our DFT code: both charges' relaxations, the points of both curves, and the searches for lower electronic states (217 atoms): 690 s on one H100.", "HISS relaxation of the perfect supercell, and band edges in the primitive cell, in our DFT code (216 atoms): 33 s on one H200.", "r²SCAN in our DFT code: both charges' relaxations, the points of both curves, and the searches for lower electronic states (217 atoms): 6,013 s on 32 vCPUs (Intel Xeon 6975P-C).", "r²SCAN relaxation of the perfect supercell, and band edges in the primitive cell, in our DFT code (216 atoms): 107 s on 32 vCPUs (AMD EPYC)."]}